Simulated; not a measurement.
{"material": "MoIr₃ on GaN(0001)", "family": "contacts to nitride semiconductors", "design": {"semiconductor": "GaN", "face": "(0001)", "contact": "MoIr3"}, "name": "MoIr₃ on GaN(0001)", "semiconductor": "GaN", "semiconductor_face": "(0001)", "contact": "MoIr3", "contact_structure": "relaxed from COD 1523680", "contact_space_group": "P6_3/mmc", "spin": "none, so any magnetic order is left out", "terminating_element": null, "segregated_element": null, "method": "Periodic cells of alternating semiconductor and contact, each with two interfaces and its own orientation of the contact, which takes the strain. The learned potential PET-MAD chose each cell's endings and arrangement. Our DFT code then relaxed all but the semiconductor's middle in r²SCAN (PAW, 480 eV). A barrier joins r²SCAN's Fermi level to the bulk's HSE06 band edges through the electrostatic potential in that middle, with spin–orbit coupling in the valence edge. It is the named face's, and the interface energy is the mean of that face's and the opposite one's. The interface energy is against the bulk semiconductor and the strained contact, whose strain energy is the learned potential's, at the chemical potentials given, which are in the middle of any range that is left free, and against the pure element for any added atoms. That with no reservoir has each cell at the potentials that favour it least, of those that the two crystals allow. A relaxation has settled once its forces are under 0.12 eV/Å and the next step promises under 0.03 eV, or once they are under 0.35 eV/Å and two steps have gained under 0.03 eV.", "check_against_measurements": {"summary": "This method failed its comparison with measurements on such contacts. Against published electron barriers of 13 contacts on GaN and AlN, it was 1.16 eV off (root mean square), though studies of n-type and p-type layers differ by more than that among themselves. Within one study, the difference between two contacts was 1.00 eV off, which is worse than the 0.42 eV of predicting none. AlGaN₂, BN, most compounds and interface energies are unchecked. That comparison came before the search was made to favour stoichiometric faces, and a rerun of most of its cases was still worse than predicting none. The calculated gaps of GaN and AlN are 3.15 and 5.61 eV, against a measured 3.43 (Liu et al., MRS Proceedings) and 6.02 (Physical Review B 82, 075208, 2010). So these values are this method's, and aren't known to be a real contact's.", "properties": {}}, "notes": ["with one cell, the barrier is that of the arrangement found, and another search could give a different one", "on this polar face the barrier is rough, as the potential's slope in the semiconductor's middle is followed in a straight line to the face", "every interface is clean and at 0 K; the search lets the outer 3 to 4 Å of each crystal mix, which for a reactive metal can take up most or all of the contact, as that may be only 11 Å thick", "the search is short and can miss the lowest arrangement, and the barriers have no image lowering or band bending", "the k-mesh is shifted to leave out the zone's centre, so states at a band's very edge aren't sampled; a negative barrier means that the Fermi level lies in the band, and its size is rough", "VASP supplied the band edges' small steps from the k-mesh to the true extrema, and the spin–orbit shift", "in choosing the cells, any more or less N than a stoichiometric face has was priced at whichever end of the semiconductor's range of chemical potentials favours it least", "the search could add or remove outer atoms, so the element that meets the contact needn't be the one that usually ends this face"], "electron_barrier_eV": 1.47, "hole_barrier_eV": 1.68, "hse06_band_gap_eV": 3.15, "interface_energy_J_per_m2": 1.72, "interface_energy_with_no_reservoir_J_per_m2": 2.12, "values_are": "means over the cells", "cells_without_a_result": 0, "barrier_standard_error_eV": 0.27, "barrier_standard_error_is": "from the 0.27 eV by which such a contact's cells usually scatter", "chemical_potentials_against_the_elements_eV": {"Ga": -0.65, "N": -0.65, "Mo": -0.72, "Ir": -0.24}, "cells": [{"contact_face": "(0001)", "contact_strains_percent": [0.4, 0.4], "area_angstrom2": 26.4, "formula": "Ga26Ir21Mo7N24", "electron_barrier_eV": 1.47, "hole_barrier_eV": 1.68, "interface_energy_J_per_m2": 1.72, "rough_electron_barrier_at_the_opposite_face_eV": 1.91, "k_mesh": [6, 6, 1], "largest_force_eV_per_angstrom": 0.101, "relaxation_settled": true, "thickest_mixed_layer_angstrom": 0.0, "contact_atoms": 28, "contact_atoms_over_3.6_angstrom_from_the_semiconductors": 21, "structure_from_the_learned_potential": {"lattice_angstrom": [[0.0, 5.523, 0.0], [-4.783, -2.761, 0.0], [-1.604, 0.908, 38.193]], "species": ["Mo", "Ir", "Ir", "Ir", "Mo", "Ir", "Ir", "Ir", "Ga", "Ga", "N", "N", "N", "Ga", "Ga", "Ga", "N", "N", "N", "Ga", "Ga", "Ga", "N", "N", "N", "Ga", "Ga", "Ga", "N", "N", "N", "Ga", "Ga", "Ga", "N", "N", "N", "Ga", "Ga", "Ga", "N", "N", "N", "Ga", "Ga", "Ga", "N", "N", "N", "Ga", "Ga", "Ga", "N", "N", "Ga", "Ga", "Ga", "N", "Mo", "Ir", "Ir", "Ir", "Ir", "Ir", "Ir", "Mo", "Ir", "Mo", "Ir", "Ir", "Mo", "Ir", "Ir", "Ir", "Ir", "Mo", "Ir", "Ir"], "cartesian_positions_angstrom": [[-1.593, -0.921, -14.098], [-3.98, 3.21, -14.039], [-3.98, 0.465, -14.04], [-1.606, 1.84, -14.039], [-3.186, 1.837, -11.897], [-3.187, -0.923, -11.86], [-0.799, 0.459, -11.86], [-0.794, 3.225, -11.862], [-1.594, 4.6, -9.958], [-4.782, -0.926, -9.928], [-1.592, 4.601, -8.078], [-4.779, -0.92, -8.058], [-3.186, 1.842, -8.121], [-3.181, 0.066, -7.463], [-1.65, 2.732, -7.462], [-4.726, 2.724, -7.463], [-3.185, -0.005, -5.505], [-0.004, 0.003, -5.505], [-1.59, 2.764, -5.504], [0.002, 1.842, -4.872], [-1.592, -0.92, -4.87], [-3.188, 1.841, -4.873], [0.0, 1.841, -2.917], [-1.594, -0.92, -2.917], [-3.188, 1.841, -2.917], [-3.188, 0.0, -2.277], [0.0, 0.0, -2.277], [-1.594, 2.761, -2.277], [-3.188, 0.0, -0.32], [0.0, 0.0, -0.32], [-1.594, 2.761, -0.32], [0.0, 1.841, 0.32], [-1.594, -0.92, 0.32], [-3.188, 1.841, 0.32], [0.0, 1.841, 2.277], [-1.594, -0.92, 2.277], [-3.188, 1.841, 2.277], [-3.188, 0.0, 2.917], [0.0, 0.0, 2.917], [-1.594, 2.761, 2.917], [-3.19, -0.001, 4.877], [-0.001, -0.001, 4.867], [-1.595, 2.76, 4.874], [-0.003, 1.836, 5.509], [-1.59, -0.92, 5.508], [-3.192, 1.844, 5.509], [-3.197, 1.849, 7.464], [-0.006, 1.829, 7.465], [-1.586, 4.602, 7.463], [-4.785, -2.762, 8.129], [-3.191, -0.0, 8.071], [-1.596, 2.761, 8.092], [-3.192, -0.002, 9.992], [-1.598, 2.759, 10.035], [-1.639, -0.926, 10.74], [-3.168, 1.805, 10.739], [-4.768, -0.885, 10.739], [-4.787, 2.758, 10.137], [-0.005, 5.509, 13.176], [-2.385, -1.372, 13.162], [-4.776, -0.039, 13.164], [-2.421, 1.364, 13.162], [-3.201, 2.744, 15.314], [-0.804, 4.131, 15.314], [-0.8, 1.363, 15.316], [-3.194, -0.015, 15.288], [-2.394, 1.363, 17.524], [-0.006, -0.015, 17.538], [-2.401, -1.397, 17.525], [-0.01, 2.752, 17.525], [-3.196, -0.014, 19.72], [-0.804, 1.369, 19.724], [-3.195, 2.745, 19.724], [-0.808, 4.124, 19.724], [-2.397, 1.369, 21.928], [-0.007, -0.014, 21.906], [-2.397, -1.397, 21.929], [-0.014, 2.748, 21.93]]}, "structure_relaxed_in_r2scan": {"lattice_angstrom": [[0.0, 5.523, 0.0], [-4.783, -2.761, 0.0], [-1.602, 0.909, 38.128]], "species": ["Mo", "Ir", "Ir", "Ir", "Mo", "Ir", "Ir", "Ir", "Ga", "Ga", "N", "N", "N", "Ga", "Ga", "Ga", "N", "N", "N", "Ga", "Ga", "Ga", "N", "N", "N", "Ga", "Ga", "Ga", "N", "N", "N", "Ga", "Ga", "Ga", "N", "N", "N", "Ga", "Ga", "Ga", "N", "N", "N", "Ga", "Ga", "Ga", "N", "N", "N", "Ga", "Ga", "Ga", "N", "N", "Ga", "Ga", "Ga", "N", "Mo", "Ir", "Ir", "Ir", "Ir", "Ir", "Ir", "Mo", "Ir", "Mo", "Ir", "Ir", "Mo", "Ir", "Ir", "Ir", "Ir", "Mo", "Ir", "Ir"], "cartesian_positions_angstrom": [[-1.594, -0.922, -14.05], [-3.966, 3.197, -14.048], [-3.976, 0.479, -14.048], [-1.625, 1.841, -14.049], [-3.186, 1.841, -11.906], [-3.195, -0.917, -11.881], [-0.794, 0.463, -11.89], [-0.794, 3.214, -11.881], [-1.591, 4.603, -9.958], [-4.782, -0.922, -9.923], [-1.592, 4.603, -8.085], [-4.781, -0.92, -8.064], [-3.187, 1.842, -8.122], [-3.182, 0.067, -7.462], [-1.653, 2.733, -7.461], [-4.726, 2.724, -7.46], [-3.186, -0.004, -5.506], [-0.004, 0.002, -5.505], [-1.59, 2.765, -5.506], [0.001, 1.841, -4.872], [-1.594, -0.92, -4.869], [-3.187, 1.841, -4.871], [0.0, 1.841, -2.917], [-1.594, -0.92, -2.917], [-3.188, 1.841, -2.917], [-3.188, 0.0, -2.277], [0.0, 0.0, -2.277], [-1.594, 2.761, -2.277], [-3.188, 0.0, -0.32], [0.0, 0.0, -0.32], [-1.594, 2.761, -0.32], [0.0, 1.841, 0.32], [-1.594, -0.92, 0.32], [-3.188, 1.841, 0.32], [0.0, 1.841, 2.277], [-1.594, -0.92, 2.277], [-3.188, 1.841, 2.277], [-3.188, 0.0, 2.917], [0.0, 0.0, 2.917], [-1.594, 2.761, 2.917], [-3.189, -0.001, 4.881], [-0.001, -0.001, 4.866], [-1.595, 2.76, 4.878], [-0.002, 1.831, 5.508], [-1.587, -0.919, 5.509], [-3.196, 1.845, 5.508], [-3.203, 1.849, 7.467], [-0.004, 1.822, 7.468], [-1.58, 4.605, 7.468], [-4.784, -2.764, 8.147], [-3.19, -0.002, 8.071], [-1.596, 2.758, 8.087], [-3.19, -0.004, 9.989], [-1.595, 2.756, 10.021], [-1.661, -0.947, 10.738], [-3.138, 1.792, 10.741], [-4.77, -0.859, 10.739], [-4.784, 2.756, 10.198], [-0.013, 5.51, 13.129], [-2.356, -1.368, 13.179], [-4.787, -0.061, 13.184], [-2.446, 1.39, 13.185], [-3.202, 2.759, 15.339], [-0.794, 4.135, 15.338], [-0.813, 1.36, 15.339], [-3.2, -0.021, 15.258], [-2.397, 1.37, 17.518], [-0.006, -0.01, 17.501], [-2.395, -1.401, 17.512], [-0.016, 2.751, 17.512], [-3.198, -0.016, 19.693], [-0.804, 1.383, 19.705], [-3.185, 2.754, 19.706], [-0.813, 4.118, 19.706], [-2.393, 1.376, 21.884], [-0.004, -0.006, 21.873], [-2.394, -1.4, 21.891], [-0.015, 2.752, 21.892]]}}], "notes_on_the_results": {"notes": ["the search could add or remove atoms at the chemical potentials given, as if from a reservoir, and the interface energy includes what that gained; had the two crystals been their only source, with pure elements left over, the same cells would give 2.12 J/m², or less if those elements reacted in turn"]}, "run_times": ["structure search with the learned potential PET-MAD (78 atoms): 484 s on 16 vCPUs (AMD EPYC).", "r²SCAN relaxation in our DFT code (78 atoms): 135 s on 16 vCPUs (AMD EPYC).", "r²SCAN single point in our DFT code (78 atoms): 358 s on 16 vCPUs (Intel Xeon)."]}